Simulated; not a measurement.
{"formula": "Bi2O3", "space_group": "R-3c", "property": "phonon spectrum", "method": {"name": "harmonic phonons by finite displacements in r²SCAN", "program": "Our DFT code for the forces and phonopy 4.13 for the dynamical matrices, with our own scripts for the force constants, their interpolation and the sums", "known_error": "In our tests of r²SCAN, 11 of 136 crystals with a measured structure had an imaginary mode, and in 7 crystals whose lowest mode was at 20i to 73i cm⁻¹, VASP's lay within 9 cm⁻¹ of it. Those tests had phonopy's usual interpolation, and not this one, which hasn't been tested against measurement. It's least sure for the softest sound waves, which it can make too stiff or too soft, above all in layers, chains or molecules."}, "notes": ["The LO–TO splitting is from Born charges and ε∞ found by perturbation theory in our DFT code with r²SCAN.", "The zone's boundary is listed only where a wave doubles the cell.", "A negative frequency is an imaginary one.", "Wavevectors q are in the reciprocal axes of the conventional cell.", "The vibrations are calculated without spin–orbit coupling, which can shift them with such heavy atoms.", "The remaining notes are on the crystal's structure and ground state.", "With spin–orbit coupling a gap in r²SCAN is usually too narrow, so it needn't be nearer the real one than the gap without."], "caution": "Some of these results are doubtful; see the notes after them.", "structure": {"cell": {"a": 6.368, "c": 13.802}, "sites": [["Bi", "12c", 0, 0, 0.1352], ["O", "18e", 0.2495, 0, 0.25]], "relaxed_in": "r²SCAN", "starting_structure": "a calculated one from the Alexandria database"}, "values": {"has_imaginary_modes": true, "most_imaginary_frequency_cm-1": -14, "most_imaginary_at": "q = (1/3, 0, 1/3)", "highest_frequency_cm-1": 540, "optical_frequencies_at_gamma_cm-1": [74, 74, 83, 83, 88, 133, 133, 150, 154, 183, 184, 184, 190, 279, 279, 302, 302, 335, 335, 344, 368, 368, 398, 398, 424, 480, 534], "frequencies_at_zone_boundary_cm-1": {"q = (1/2, 0, 1/2)": [6, 6, 41, 41, 71, 71, 72, 72, 108, 108, 147, 147, 173, 173, 235, 235, 273, 273, 296, 296, 343, 343, 374, 374, 399, 399, 477, 477, 507, 507], "q = (0, 1/2, 1)": [38, 46, 50, 60, 66, 74, 79, 90, 90, 137, 137, 139, 161, 167, 188, 203, 215, 261, 307, 325, 335, 362, 363, 383, 384, 389, 474, 484, 492, 522], "q = (0, 0, 3/2)": [44, 44, 44, 44, 51, 51, 104, 104, 104, 104, 160, 160, 227, 227, 242, 242, 242, 242, 345, 345, 345, 345, 364, 364, 364, 364, 434, 434, 534, 534]}, "dispersion_cm-1": {"(ζ, 0, 0)": {"ζ = 0": [0, 0, 0, 74, 83, 83, 85, 88, 133, 133, 150, 154, 183, 184, 190, 279, 279, 302, 303, 335, 335, 344, 345, 368, 398, 398, 424, 480, 497, 534], "ζ = 1/4*": [-11, 16, 47, 62, 72, 81, 83, 89, 117, 119, 157, 160, 176, 182, 193, 269, 279, 285, 292, 296, 318, 345, 365, 391, 403, 408, 420, 488, 504, 528], "ζ = 3/4*": [22, 42, 49, 57, 64, 69, 83, 95, 99, 125, 161, 168, 175, 198, 232, 242, 244, 255, 316, 321, 339, 347, 364, 371, 374, 386, 450, 470, 509, 530], "ζ = 3/2": [38, 46, 50, 60, 66, 74, 79, 90, 90, 137, 137, 139, 161, 167, 188, 203, 215, 261, 307, 325, 335, 362, 363, 383, 384, 389, 474, 484, 492, 522]}, "(ζ, ζ, 0)": {"ζ = 0": [0, 0, 0, 74, 83, 83, 85, 88, 133, 133, 150, 154, 183, 184, 190, 279, 279, 302, 303, 335, 335, 344, 345, 368, 398, 398, 424, 480, 497, 534], "ζ = 1/6*": [-15, 18, 54, 58, 72, 75, 89, 90, 112, 116, 155, 161, 174, 181, 196, 274, 274, 283, 284, 295, 328, 344, 353, 390, 400, 418, 423, 489, 505, 526], "ζ = 1/3*": [33, 39, 53, 57, 67, 79, 84, 87, 92, 114, 148, 163, 173, 177, 204, 243, 246, 275, 284, 310, 328, 348, 362, 371, 387, 401, 469, 492, 493, 518], "ζ = 1/2": [38, 46, 50, 60, 66, 74, 79, 90, 90, 137, 137, 139, 161, 167, 188, 203, 215, 261, 307, 325, 335, 362, 363, 383, 384, 389, 474, 484, 492, 522]}, "(0, 0, ζ)": {"ζ = 0": [0, 0, 0, 74, 74, 83, 83, 88, 133, 133, 154, 183, 184, 184, 190, 250, 279, 279, 303, 303, 335, 335, 368, 368, 398, 398, 424, 480, 501, 534], "ζ = 3/4*": [21, 21, 35, 67, 67, 71, 83, 83, 122, 122, 153, 171, 208, 212, 212, 247, 270, 270, 316, 316, 337, 337, 363, 363, 388, 388, 418, 464, 515, 540], "ζ = 3/2": [44, 44, 44, 44, 51, 51, 104, 104, 104, 104, 160, 160, 227, 227, 242, 242, 242, 242, 345, 345, 345, 345, 364, 364, 364, 364, 434, 434, 534, 534]}}, "density_of_states": {"bin_width_cm-1": 40, "percent_of_modes": [5, 16, 10, 6, 10, 5, 7, 7, 8, 11, 2, 4, 6, 2], "percent_imaginary": 0.5}, "mean_frequency_cm-1": null, "zero_point_energy_meV_per_atom": null, "vibrational_entropy_J_per_K_mol_atoms": null, "isochoric_heat_capacity_J_per_K_mol_atoms": null}, "ground_state": {"method": "r²SCAN", "program": "our DFT code", "energy_above_hull_meV_per_atom": 44, "magnetic_order": "none"}, "notes_on_the_results": {"notes": ["The force constants are from frozen waves at 4 distinct wavevectors, on a superlattice that is at least 11 Å across. One more wave was calculated, where the interpolation was imaginary.", "For the interpolation, each force constant, apart from the dipoles' part, which is summed by Ewald's method, is shared among its pair's periodic images, with weights that fall as the seventh power of their distance, and the shares are then adjusted to meet Born and Huang's conditions of rotational invariance and zero stress. That leaves the modes at the superlattice's own wavevectors as they were calculated.", "Calculated apart, the lowest mode is 14i cm⁻¹ at q = (1/3, 0, 1/3), where the interpolation gives 18i.", "There are imaginary modes at 1 of the 5 wavevectors that were calculated. The lowest calculated mode is 14i cm⁻¹ at q = (1/3, 0, 1/3). It has 82% of its kinetic energy on Bi and 18% on O, and moves the atoms mostly perpendicular to c. O moves furthest. So the crystal would probably distort at 0 K, unless zero-point motion prevents it. Heat can make such a structure stable, which harmonic phonons can't show.", "The optical frequencies at Γ are without the shift of the longitudinal modes, which takes none above the highest.", "The sums over the modes don't count as values, since they need every mode to be real. With every imaginary mode, which is 0.5% of all, taken as a real one of the same size, the sums over the zone give a mean frequency of 237 cm⁻¹, a zero-point energy of 44.1 meV per atom, and at 298 K an entropy of 30.5 and a heat capacity of 21.7 J/(K·mol of atoms).", "The dispersion's lines are in the reciprocal axes of the conventional cell, and run from Γ up to the wave that doubles the primitive cell. A point with * is interpolated, which is least sure for the lowest branches, and can make a real mode imaginary, or an imaginary one real. At ζ = 0 the longitudinal modes have their shift for that direction. A mode with * that lies below the lowest calculated one may be the interpolation's own error. Here the interpolation may well make the lowest modes too soft.", "The remaining notes are on the crystal's structure and ground state.", "The crystal lies 44 meV per atom above another structure of this formula, a measured one (COD 1526458) in space group P2_1/c.", "Without spin–orbit coupling, a wide gap in r²SCAN of an oxide of Bi is typically within about 10% of the measured edge of absorption."]}, "run_times": {"this_property": ["Our DFT code, r²SCAN single point, 8 runs (10 atoms): from 10 s to 26 s (both of those: 128 k-points) on 4 vCPUs (Intel Xeon), summing to 3.0 min.", "Our DFT code, r²SCAN single point, 35 runs: from 8 s (20 atoms, 64 k-points) to 32 s (30 atoms, 30 k-points) on 16 vCPUs, summing to 7.5 min.", "Our DFT code, r²SCAN DFPT permittivity and Born charges with their ground state (10 atoms, 4×4×4 k-mesh, further k-points of its own for the field's response): 18 s on 4 vCPUs (Intel Xeon).", "phonopy, phonon spectrum and thermal properties from given force constants (10 atoms): 2 s on 4 vCPUs (AMD EPYC).", "phonopy, phonon spectrum and thermal properties from given force constants (10 atoms): 8 s on 1 vCPU (Intel Xeon).", "phonopy, phonon density of states from given force constants (10 atoms): 2 s on 1 vCPU (Intel Xeon).", "phonopy, phonon dispersion from given force constants (10 atoms): 1 s on 1 vCPU (Intel Xeon).", "Together these used 2.2 vCPU-hours."]}}